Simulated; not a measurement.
{"formula": "ZrTiNi4", "space_group": "F-43m", "property": "electric field gradients and quadrupole couplings", "method": {"name": "r²SCAN", "program": "our DFT code", "known_error": "In our tests on 74 crystals, 83 quadrupole couplings of various elements lay typically 10% from the measured ones, and within 25% four times in five, though small ones can be far off."}, "notes": ["The gradients are for atoms at rest. Vzz is the tensor's principal value of largest size. A coupling is the size of eQVzz/h, for the isotope's tabulated quadrupole moment Q (Stone, IAEA, INDC(NDS)-0833, 2021).", "The gradient at Ni is less sure than the known error says. In our repeats of gradients over 0.3 × 10²¹ V/m² that passed our other checks, our DFT code's and VASP's sizes differed by over a quarter at 17 of 48 sites of Ni and 12 of 44 of Ir, against 4% of all others."], "values": {"sites": {"Zr": {"Vzz_1e21_V_per_m2": 0.0}, "Ti": {"Vzz_1e21_V_per_m2": 0.0}, "Ni": {"Vzz_1e21_V_per_m2": -2.28, "asymmetry": 0.0, "Vzz_axis": "along ⟨111⟩", "isotope": "61Ni", "quadrupole_coupling_size_MHz": 8.92, "highest_NQR_line_MHz": 4.46}}}, "structure": {"cell": {"a": 6.784}, "sites": [["Zr", "4a", 0, 0, 0], ["Ti", "4c", 0.25, 0.25, 0.25], ["Ni", "16e", 0.6243, 0.6243, 0.6243]], "relaxed_in": "r²SCAN", "starting_structure": "a calculated one from the Alexandria database"}, "ground_state": {"method": "r²SCAN", "program": "our DFT code", "energy_above_hull_meV_per_atom": 94, "magnetic_order": "none"}, "notes_on_the_results": {"notes": ["Among the atoms of Ni, Vzz lies along 4 different directions.", "By Löwdin's projections, Ni's d orbitals hold 8.80 electrons, and dxy + dx²−y² − (dxz + dyz)/2 − dz² is +0.03, with z along the axis of Vzz. These counts move charge from anions to cations, so they compare only between sites with like neighbours, and to about 0.03 electron. A positive imbalance makes Vzz more positive, but uneven p orbitals, which aren't counted, often outweigh it."]}, "run_times": {"this_property": ["Our DFT code, r²SCAN single point with electric field gradients, 2 runs (6 atoms): 26 s (13×13×13 k-mesh) and 39 s (17×17×17 k-mesh) on 4 vCPUs (Intel Xeon).", "Our DFT code, r²SCAN single point (6 atoms, 11×11×11 k-mesh): 21 s on 4 vCPUs (Intel Xeon).", "Together these used 5.7 vCPU-minutes."]}}